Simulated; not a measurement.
{"formula": "Ba4CaS5", "space_group": "R-3m", "property": "electric field gradients and quadrupole couplings", "method": {"name": "r²SCAN+rVV10", "program": "dft", "known_error": "In our tests on 74 crystals, 83 quadrupole couplings of various elements lay typically 10% from the measured ones, and within 25% four times in five, though small ones can be far off."}, "notes": ["The gradients are for atoms at rest. Vzz is the tensor's principal value of largest size. A coupling is the size of eQVzz/h, for the isotope's tabulated quadrupole moment Q (Stone, IAEA, INDC(NDS)-0833, 2021). A site's number counts its element's sites in the structure's order.", "The remaining notes are on the crystal's structure and ground state.", "The gap in r²SCAN+rVV10 is typically 20 to 30% too narrow, by our tests."], "structure": {"cell": {"a": 4.413, "c": 54.338}, "sites": [["Ba", "6c", 0, 0, 0.2014], ["Ba", "6c", 0, 0, 0.3959], ["Ca", "3a", 0, 0, 0], ["S", "3b", 0, 0, 0.5], ["S", "6c", 0, 0, 0.0973], ["S", "6c", 0, 0, 0.3054]], "relaxed_in": "r²SCAN+rVV10", "starting_structure": "a calculated one from the Alexandria database"}, "values": {"sites": {"Ba1": {"Vzz_1e21_V_per_m2": -2.42, "asymmetry": 0.0, "isotope": "137Ba", "quadrupole_coupling_size_MHz": 13.8, "highest_NQR_line_MHz": 6.89}, "Ba2": {"Vzz_1e21_V_per_m2": -1.86, "asymmetry": 0.0, "isotope": "137Ba", "quadrupole_coupling_size_MHz": 10.6, "highest_NQR_line_MHz": 5.31}, "Ca": {"Vzz_1e21_V_per_m2": 1.22, "asymmetry": 0.0, "isotope": "43Ca", "quadrupole_coupling_size_MHz": 1.2, "highest_NQR_line_MHz": 0.258}, "S1": {"Vzz_1e21_V_per_m2": 0.42, "asymmetry": 0.0, "Vzz_axis": "along c", "isotope": "33S", "quadrupole_coupling_size_MHz": 0.702, "highest_NQR_line_MHz": 0.351}, "S2": {"Vzz_1e21_V_per_m2": 0.41, "asymmetry": 0.0, "Vzz_axis": "along c", "isotope": "33S", "quadrupole_coupling_size_MHz": 0.682, "highest_NQR_line_MHz": 0.341}, "S3": {"Vzz_1e21_V_per_m2": -1.16, "asymmetry": 0.0, "Vzz_axis": "along c", "isotope": "33S", "quadrupole_coupling_size_MHz": 1.95, "highest_NQR_line_MHz": 0.974}}}, "ground_state": {"method": "r²SCAN+rVV10", "program": "dft", "energy_above_hull_meV_per_atom": 33, "magnetic_order": "none"}, "notes_on_the_results": {"notes": ["By Löwdin's projections, S1's p orbital along the axis of Vzz holds 1.60 electrons, and the two across it 1.62 each on average; S2's p orbital along the axis of Vzz holds 1.61 electrons, and the two across it 1.62 each on average; S3's p orbital along the axis of Vzz holds 1.65 electrons, and the two across it 1.63 each on average. These counts move charge from anions to cations, so they compare only between sites with like neighbours, and to about 0.03 electron. In our tests an imbalance of under 0.2 electron followed the gradient poorly."]}, "run_times": {"this_property": ["r²SCAN+rVV10 single point with electric field gradients (10 atoms, 169 k-points): 20 s on 4 vCPUs (AMD EPYC).", "r²SCAN+rVV10 single point (10 atoms, 169 k-points): 20 s on 4 vCPUs (AMD EPYC).", "Together these used 2.7 vCPU-minutes."]}}